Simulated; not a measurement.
{"property": "core-level binding energies and their shifts (XPS)", "surface": "bare amorphous InGaZnO₄", "species": "AcOH (acetic acid), adsorbed whole. 1 of its O is bonded to 1 Zn of the surface. It donates 1 hydrogen bond.", "structure_from": "r²SCAN+rVV10 in our DFT code relaxed it, after a search with a learned potential. It's the lowest structure found in which the adsorbate stays whole, but the search also met a lower product of a reaction. In that functional it lies at -1.77 eV from the clean slab and the free adsorbate.", "slab": "The slab was cut from a glass that the learned potential PET-MAD-S 1.6 quenched from the melt, and that r²SCAN+rVV10 relaxed to zero stress. Its lower part is held, and carries three split water molecules. That potential placed the water, and annealed the slab, and r²SCAN+rVV10 then chose among several forms. Here its cell has 53 O, 12 Zn, 12 In, 12 Ga, 10 H and 2 C in all, on 1.16 nm², which makes 0.86 of the added species per nm². This is one patch of 1.2 nm² of one glass, whose sites differ from each other and from other patches'.", "definition": "A binding energy is the energy that takes one electron out of that atom's core shell, with the other electrons relaxed and the nuclei held, as in the main line of an X-ray photoelectron spectrum (XPS). It counts from the clean face's vacuum level, with the substrate's own lines held where they are on the clean face, as spectra are aligned in practice. A measured spectrum counts from the sample's Fermi level, and so lies several eV lower, so it's the distances between the lines here, the substrate's included, that compare with one. A shift is this line less the other, so that a positive one is a higher binding energy. Its initial-state part is the change in the depth of the shell's Kohn–Sham level without a hole, and its final-state part is the rest, which is negative where the hole is better screened. Satellites, multiplets and vibrations are left out.", "method": "Plane-wave PAW DFT in VASP 6.6.1, in r²SCAN, HSE06 and PBEsol, all on that one structure, with a cutoff of 450 eV, real-space projectors, Gaussian smearing of 0.05 eV, the Γ point, and the Coulomb kernel cut off across the vacuum. The PAW files are O, Zn, In_d, Ga_d, H and C. Each energy is the difference of two self-consistent total energies, with and without the hole (ΔSCF). The hole is spherical and has no spin, and the rest of the core is frozen. The runs have no spin. The electron leaves the slab. Our own classical correction turns the thin slab, with a hole in every cell, into a thick solid with one hole. It treats the hole as a charge in a layered dielectric (after Komsa and Pasquarello, Phys. Rev. Lett. 110, 095505, 2013), whose permittivity is the slab's own answer to a field in r²SCAN. With a hole the bands' fillings are held, with few or no empty bands, so VASP's warnings of too few bands and of their order are expected. The energy is minimised until a step gains under 3 meV, or for at most 16 steps (twice, if those still gain over 30), in PBEsol from the ground state's orbitals, and then in each other functional from the last one's. That aims at the state which grows out of the ground state, though where the hole pulls an empty level down, electrons can drift into it. Charges are Bader's, from critic2, and count the hole's own. They're only a rough guide to a shift, since a hole makes its atom's basin swell, and the border between two atoms of one element moves easily. So a species' gain of Bader electrons overstates what the hole draws from the slab, most of all where its atom is bonded to the surface. A bond here is a distance within about 0.4 Å of the sum of two covalent radii.", "scale": "The calculation gives only differences, so each functional is made to match one measured line of each element, which no shift depends on: O 1s at 539.9 eV in H2O gas (as given by Ozaki et al., 2016); C 1s at 290.84 eV in CH4 gas (as given by Wang and Chong, 2025); Zn 2p3/2 at 1021.8 eV from the Fermi level in zinc (as given by the X-Ray Data Booklet), with HSE06 made to match r²SCAN on ZnMe2 gas instead; Ga 2p3/2 at 1116.4 eV from the Fermi level in gallium (as given by the X-Ray Data Booklet), with HSE06 made to match r²SCAN on GaMe3 gas instead; In 3d5/2 at 443.9 eV from the Fermi level in indium (as given by the X-Ray Data Booklet), with HSE06 made to match r²SCAN on InMe3 gas instead. ", "known_errors": "Our lab check was on OH, water and small molecules on oxides, half of them on TiO₂. r²SCAN missed 14 measured shifts between two lines of one element in one sample by 0.30 eV on average, or 11% of their mean size (HSE06 by 0.31 eV and PBEsol by 0.29 eV), and by 1.1 at most, and had the right sign in 14 of the 14 of 0.2 eV or more. It missed 4 distances between lines of unlike elements by 0.34 eV on average, or 0.16% (HSE06 by 0.26 eV and PBEsol by 0.53 eV), and by 0.5 at most. That met our own marks. It had no case like this one, with such a species on this sort of substrate, so these values' errors may be larger. The scale of Zn, Ga and In is set in a metallic crystal, and carries over to other materials less well. On such scales r²SCAN's binding energies of gases were off from measurements by -0.1 to +0.1 eV for Sn, -1.2 to -0.3 eV for Ti, -1.1 to -0.3 eV for Cr, +0.3 to +0.4 eV for Fe and +0.2 to +0.9 eV for Co (at most 0.3%), and no other element was tested. A distance between such a line and another element's has that error too, and shifts between like compounds should be surer. On the molecules by which we chose the PAW files, r²SCAN's shifts differed on average from those of all-electron PySCF, whose whole core relaxes, by 0.03 eV for O (2%; 8 molecules; 0.05 eV in the final-state part alone), 0.05 eV for C (1%; 10 molecules; 0.03 eV in the final-state part alone), 0.14 eV for Zn (6%; 3 molecules; 0.29 eV in the final-state part alone), 0.04 eV for Ga (2%; 4 molecules; 0.29 eV in the final-state part alone) and 0.04 eV for In (2%; 3 molecules; 0.08 eV in the final-state part alone). In tests on a few insulators and semiconductors, a line moved by 0.03 eV on average and 0.16 at most with the holes twice as far apart, at the same coverage (21 holes, in PBEsol); by 0.03 eV on average and 0.10 at most with a thicker slab (9 holes, in PBEsol); by 0.01 eV on average and 0.08 at most with a finer k-mesh (15 holes, in PBEsol); by 0.03 eV on average and 0.13 at most with a cutoff of 600 eV and exact projectors (9 holes, in r²SCAN). Between our thin slabs of one compound, the distance of the substrate's own lines from each other varies by up to about 0.4 eV (0.7 in SrTiO₃). No shift of a surface species from a free molecule was checked against measurements, and such a one also has the error of the face's vacuum level. The lines are for this coverage, and include the field of the species in the other cells. In three PBEsol tests outside metals, a quarter of the coverage moved a line by 0.14 to 0.37 eV, or 14 to 27% of the species' change to the vacuum level. A line also depends on its structure: bonds 0.02 Å shorter moved one molecule's Hf 4f by 0.22 eV.", "substrate": {"about": "Its own lines are of a hole on one atom near the clean slab's middle, which is only 5 Å under its outermost atoms, moved by their initial-state shifts to the mean of that element's atoms there.", "binding_energy_eV": {"In 3d5/2": {"r²SCAN": 450.38, "HSE06": 450.5, "PBEsol": 450.19}, "Ga 2p3/2": {"r²SCAN": 1123.01, "HSE06": 1123.15, "PBEsol": 1122.76}, "Zn 2p3/2": {"r²SCAN": 1027.16, "HSE06": 1027.3, "PBEsol": 1027.0}, "O 1s": {"r²SCAN": 536.04, "HSE06": 536.05, "PBEsol": 536.09}}, "standard_deviation_of_those_atoms'_levels_in_r²SCAN_eV": {"In": 0.25, "Ga": 0.2, "Zn": 0.23, "O": 0.27}, "electronic_permittivity_in_the_slab's_middle_in_r²SCAN": 4.2, "change_of_the_vacuum_level_from_the_clean_face's_in_r²SCAN_eV": -0.52}, "lines": [{"line": "O 1s", "atom": "O1", "which_is": "O in AcOH, bonded to C, and to Zn of the surface", "atoms_like_it_with_itself": 1, "bond_lengths_ang": {"C": [1.26], "surface Zn": [1.99]}, "height_over_the_clean_face's_outermost_heavy_atom_ang": 0.2, "binding_energy_eV": {"r²SCAN": 537.98, "HSE06": 538.02, "PBEsol": 537.94}, "shifts": [{"from": "the substrate's own line", "eV": {"r²SCAN": 1.94, "HSE06": 1.97, "PBEsol": 1.85}, "initial-state_part_in_r²SCAN_eV": 0.59, "final-state_part_in_r²SCAN_eV": 1.35}, {"from": "free AcOH's O bonded to C", "eV": {"r²SCAN": -0.21, "HSE06": -0.18, "PBEsol": -0.32}, "initial-state_part_in_r²SCAN_eV": 1.41, "final-state_part_in_r²SCAN_eV": -1.62}], "in_r²SCAN": {"bader_charge_without_and_with_the_hole_e": [-1.25, -0.72], "species'_gain_of_bader_electrons_with_the_hole": 0.17, "correction_for_the_hole's_images_already_included_eV": 2.91}}, {"line": "C 1s", "atom": "C2", "which_is": "C in AcOH, bonded to 2 O and C", "atoms_like_it_with_itself": 1, "bond_lengths_ang": {"O": [1.26, 1.28], "C": [1.5]}, "height_over_the_clean_face's_outermost_heavy_atom_ang": 0.9, "doubt": "Its energy was slow to settle, probably as electrons drifted into a level that the hole pulls down. So every functional's value may include some or all of that transfer, and a measured line may be split, or lie higher. ", "binding_energy_eV": {"r²SCAN": 294.71, "HSE06": 295.12, "PBEsol": 294.47}, "shifts": [{"from": "free AcOH's C bonded to 2 O and C", "eV": {"r²SCAN": -0.55, "HSE06": -0.36, "PBEsol": -0.7}, "initial-state_part_in_r²SCAN_eV": 1.26, "final-state_part_in_r²SCAN_eV": -1.81}], "in_r²SCAN": {"bader_charge_without_and_with_the_hole_e": [1.63, 0.46], "species'_gain_of_bader_electrons_with_the_hole": 0.28, "correction_for_the_hole's_images_already_included_eV": 2.91}}, {"line": "O 1s", "atom": "O3", "which_is": "O in AcOH, bonded to H and C", "atoms_like_it_with_itself": 1, "bond_lengths_ang": {"H": [1.09], "C": [1.28]}, "hydrogen_bonds": ["donated to O, 1.38 Å from the H"], "height_over_the_clean_face's_outermost_heavy_atom_ang": 1.2, "binding_energy_eV": {"r²SCAN": 538.63, "HSE06": 538.68, "PBEsol": 538.57}, "shifts": [{"from": "the substrate's own line", "eV": {"r²SCAN": 2.6, "HSE06": 2.64, "PBEsol": 2.48}, "initial-state_part_in_r²SCAN_eV": 1.09, "final-state_part_in_r²SCAN_eV": 1.51}, {"from": "free AcOH's O bonded to H and C", "eV": {"r²SCAN": -1.5, "HSE06": -1.46, "PBEsol": -1.57}, "initial-state_part_in_r²SCAN_eV": 0.3, "final-state_part_in_r²SCAN_eV": -1.8}], "in_r²SCAN": {"bader_charge_without_and_with_the_hole_e": [-1.24, -0.71], "species'_gain_of_bader_electrons_with_the_hole": 0.19, "correction_for_the_hole's_images_already_included_eV": 2.97}}, {"line": "C 1s", "atom": "C4", "which_is": "C in AcOH, bonded to 3 H and C", "atoms_like_it_with_itself": 1, "bond_lengths_ang": {"H": [1.09, 1.09, 1.1], "C": [1.5]}, "height_over_the_clean_face's_outermost_heavy_atom_ang": 1.6, "binding_energy_eV": {"r²SCAN": 291.12, "HSE06": 291.23, "PBEsol": 290.99}, "shifts": [{"from": "free AcOH's C bonded to 3 H and C", "eV": {"r²SCAN": -0.46, "HSE06": -0.38, "PBEsol": -0.57}, "initial-state_part_in_r²SCAN_eV": 0.65, "final-state_part_in_r²SCAN_eV": -1.11}], "in_r²SCAN": {"bader_charge_without_and_with_the_hole_e": [-0.04, -1.13], "species'_gain_of_bader_electrons_with_the_hole": 0.11, "correction_for_the_hole's_images_already_included_eV": 3.11}}, {"line": "Zn 2p3/2", "atom": "Zn5", "which_is": "surface Zn bonded to 3 O, and to O of the species", "atoms_like_it_with_itself": 1, "bond_lengths_ang": {"O": [1.92, 1.96, 2.0], "species O": [1.99]}, "height_over_the_clean_face's_outermost_heavy_atom_ang": -1.6, "binding_energy_eV": {"r²SCAN": 1027.41, "HSE06": 1027.56, "PBEsol": 1027.27}, "shifts": [{"from": "the substrate's own line", "eV": {"r²SCAN": 0.25, "HSE06": 0.26, "PBEsol": 0.27}, "initial-state_part_in_r²SCAN_eV": 0.09, "final-state_part_in_r²SCAN_eV": 0.16}], "in_r²SCAN": {"bader_charge_without_and_with_the_hole_e": [1.32, 1.92], "correction_for_the_hole's_images_already_included_eV": 2.6}}], "agreement_of_the_functionals": {"shifts_whose_sign_they_agree_on": 7, "shifts_whose_sign_they_disagree_on": 0, "their_mean_span": "0.15 eV, or 14% of the shifts' mean size"}, "clean_face's_top_atoms'_binding_energies_in_r²SCAN_eV": ["Zn bonded to 3 O, 3.0 Å deep: 1027.48", "Zn bonded to 3 O, 1.9 Å deep: 1028.13", "O bonded to Ga and In, 0.0 Å deep: 535.19", "O bonded to 2 Ga and Zn, 3.1 Å deep: 536.43", "O bonded to Zn and 2 Ga, 0.9 Å deep: 537.14", "O bonded to Ga, Zn and In, 2.0 Å deep: 536.06", "O bonded to Ga, Zn and In, 2.1 Å deep: 536.50", "O bonded to 3 Ga, 2.8 Å deep: 535.98", "O bonded to 3 Ga, 1.5 Å deep: 537.15", "O bonded to 2 Ga, 0.4 Å deep: 535.70"], "structure": {"about": "In Å, with z along the outward normal. The atoms with lines are numbered, and the rest of the species and the slab's nearest atoms follow.", "cell_ang": [[10.829, 0.0, 0.0], [0.318, 10.751, 0.0], [0.0, 0.0, 24.0]], "atoms": ["O1 0.00 0.00 0.00", "C2 -0.65 0.77 0.75", "O3 -0.32 1.99 0.99", "C4 -1.92 0.31 1.40", "Zn5 -0.78 -0.25 -1.81", "H -2.06 0.79 2.36", "H -1.94 -0.77 1.48", "H -2.75 0.62 0.75", "H 0.45 2.46 0.38", "O 1.33 3.32 -0.24", "O -0.54 1.61 -2.23", "O -2.67 -0.48 -2.28", "O 0.47 -1.57 -2.66", "Ga 0.81 4.62 -1.40", "In 2.87 2.63 -1.38", "Ga -3.13 -2.22 -1.99", "Ga -0.03 -1.89 -4.43", "In 0.71 1.65 -3.94", "O -2.76 -3.23 -0.51", "O 0.07 -0.10 -5.00", "O -1.07 4.57 -1.70", "Zn 2.45 -0.76 -2.53", "O 2.28 1.08 -2.58", "O -1.86 -3.32 -2.96", "Ga -1.66 3.03 -2.56", "In -3.49 0.77 -3.82"]}, "run_times": ["the ground state of a slab in VASP, in PBEsol and then r²SCAN and then HSE06, with its answer to a field (101 atoms): 2,257 s on 16 vCPUs (AMD EPYC).", "a core hole of a slab in VASP, in PBEsol and then r²SCAN and then HSE06, 5 runs (101 atoms): 906 to 1,309 s each on 16 vCPUs (AMD EPYC, Intel Xeon)."]}